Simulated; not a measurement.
{"formula": "Ru2GaAl", "space_group": "P4/mmm", "property": "plasma frequency and Fermi velocity", "method": {"name": "r²SCAN", "program": "The DFT code and BoltzTraP2 26.3.1", "known_error": "In our tests on 28 metals, its plasma frequencies missed the measured ones by 13% in the median and were mostly too high, most of all in the magnets Fe and FeSn, at 1.7 and 2.6 times the measured."}, "notes": ["BoltzTraP2 interpolated the bands from 855 irreducible k-points. The sums over the Fermi surface are at 300 K, without spin–orbit coupling. The plasma frequency is Drude's, unscreened. All electrons are taken to have one mean free path λ, which isn't calculated. Correlations that make electrons heavier are left out."], "structure": {"cell": {"a": 4.226, "c": 2.992}, "sites": [["Ru", "2e", 0, 0.5, 0.5], ["Ga", "1a", 0, 0, 0], ["Al", "1c", 0.5, 0.5, 0]], "relaxed_in": "r²SCAN", "starting_structure": "a calculated one from the Alexandria database"}, "values": {"plasma_frequency_eV": 7.23, "rms_fermi_velocity_1e5_m_per_s": 5.65, "resistivity_times_mean_free_path_1e-16_ohm_m2": 6.01, "lowest_plasma_frequency_eV": 7.02, "highest_plasma_frequency_eV": 7.33, "resistivity_times_mean_free_path_along_best_axis_1e-16_ohm_m2": 5.98, "resistivity_times_mean_free_path_along_worst_axis_1e-16_ohm_m2": 6.08}, "ground_state": {"method": "r²SCAN", "program": "dft", "energy_above_hull_meV_per_atom": 0, "magnetic_order": "none"}, "notes_on_the_results": {"notes": ["The plasma frequency is 7.33 eV in the ab plane and 7.02 along c, with a root mean square of 7.23. On their own k-mesh, these sums have 0.84 states per eV and atom at the Fermi level.", "The resistivity times λ is 5.98 × 10⁻¹⁶ Ω m² in the ab plane and 6.08 along c, with a harmonic mean of 6.01."]}, "run_times": {"this_property": ["r²SCAN single point with band energies, 5 runs (4 atoms, 784 k-points): from 7 s (bands at 140 k-points) to 13 s (bands at 855 k-points) on 4 vCPUs (AMD EPYC), summing to 49 s.", "BoltzTraP2, band interpolation and Boltzmann transport, 3 runs (4 atoms, 5 bands): from 13 s (140 irreducible k-points) to 18 s (855 irreducible k-points) on 4 vCPUs (AMD EPYC), summing to 45 s.", "Together these used 6.3 vCPU-minutes."]}}